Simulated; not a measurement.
{"formula": "La7RuCl12", "space_group": "R-3", "property": "a calculation that gave no result", "of": {"calculation": "a fit to the energies of spin orders", "settings": {"transition": "Néel"}}, "method": {"name": "a fit to the energies of spin orders, for the crystal as relaxed in r²SCAN+rVV10", "program": "The DFT code for the ground state"}, "notes": ["The remaining notes are on the crystal's structure and ground state.", "r²SCAN+rVV10 can choose the wrong magnetic order, or give one to a crystal that really has none."], "caution": "The crystal's structure or ground state is in some doubt; see the notes after the results.", "structure": {"cell": {"a": 14.895, "c": 9.845}, "sites": [["La", "3a", 0, 0, 0], ["La", "18f", 0.0337, 0.165, 0.3304], ["Ru", "3b", 0, 0, 0.5], ["Cl", "18f", 0.0294, 0.5773, 0.16], ["Cl", "18f", 0.0399, 0.184, 0.8506]], "relaxed_in": "r²SCAN+rVV10", "starting_structure": "a calculated one from the Alexandria database"}, "ground_state": {"method": "r²SCAN+rVV10", "program": "dft", "energy_above_hull_meV_per_atom": 88, "magnetic_order": "antiferromagnetic", "kind_of_order_is_decided_in_this_method": false}, "notes_on_the_results": {"notes": ["The calculation in r²SCAN+rVV10 gave no ordering temperature. The couplings were to be fitted to the energies of collinear orders. 6 runs were made, in cells of up to 40 atoms, of which 6 are left out, for moments that changed their sizes or directions. That leaves too few to fix the couplings, so there are no values. Spins that turn over or change size with their order don't follow a Heisenberg model.", "The remaining notes are on the crystal's structure and ground state.", "The crystal's relaxation moved far from the starting structure.", "Against the structure on which the magnetic orders were first compared, the lowest one's relaxation shifts atoms by up to 0.06 Å.", "In r²SCAN+rVV10, a gap as narrow as this crystal's is often half the real one, or less."]}, "run_times": {"this_calculation": ["r²SCAN+rVV10 single point, 8 runs (40 atoms, spin-polarised): from 13 s (3×3×3 k-mesh) to 69 s (18 k-points) on 16 vCPUs, summing to 5.4 min."]}}